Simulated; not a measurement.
{"formula": "Sr2ScGeS5", "space_group": "Cmc2_1", "property": "Bader charges", "method": {"name": "r²SCAN, with Bader's analysis of the density", "program": "our DFT code", "known_error": "In our tests on over 100 crystals, our DFT code's and VASP's mean charges of an element differed by 0.01 e in the median, and by about 0.3 e at most, in perchlorates, where our DFT code's match a calculation with all the electrons."}, "notes": ["Sites are numbered by element in the order of the structure's list, and are given only where an element's atoms differ by 0.05 e or more.", "A Bader charge is not an oxidation state: in a salt it's usually smaller, and in an alloy it also counts how the atoms share the space.", "Our own script averages the atoms' charges, and gives any maximum of the density on a bond between two like atoms of a non-metal or metalloid to those atoms.", "Electrons between the atoms, as in an electride, count as an atom's unless the density has a maximum there."], "values": {"mean_charges_e": {"Sr": 1.56, "Sc": 1.87, "Ge": 1.1, "S": -1.22}, "charges_of_unlike_sites_e": {"S1": -0.96, "S2": -1.37, "S3": -1.23, "S4": -1.39, "S5": -1.16}, "mean_basin_volumes_Å3": {"Sr": 18.9, "Sc": 10.7, "Ge": 14.4, "S": 29.6}}, "structure": {"cell": {"a": 4.134, "b": 17.083, "c": 11.943}, "sites": [["Sr", "4a", 0, 0.1183, 0], ["Sr", "4a", 0, 0.1282, 0.3628], ["Sc", "4a", 0, 0.2088, 0.6576], ["Ge", "4a", 0, 0.4429, 0.2402], ["S", "4a", 0, 0.0485, 0.6557], ["S", "4a", 0, 0.2947, 0.0218], ["S", "4a", 0, 0.3138, 0.3069], ["S", "4a", 0, 0.3518, 0.6782], ["S", "4a", 0, 0.4994, 0.9092]], "relaxed_in": "r²SCAN", "starting_structure": "a calculated one from the Alexandria database"}, "ground_state": {"method": "r²SCAN", "program": "our DFT code", "energy_above_hull_meV_per_atom": 74, "magnetic_order": "none"}, "run_times": {"this_property": ["Our DFT code, r²SCAN single point with Bader charges (18 atoms, 240 k-points): 29 s on 16 vCPUs (AMD EPYC)."]}}